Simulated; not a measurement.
{"material": "A free film of tetragonal (P4₂/nmc) ZrO2 with (001) faces, 6 layers of cations thick, at its crystal's own lattice, with 1 × (H2O taken up) on each face of the cell", "series": ["A free film of tetragonal (P4₂/nmc) ZrO2 with (001) faces, 6 layers of cations thick, at its crystal's own lattice, with both faces ended alike. What changes is the ending.", "A free film of a compound in the phase tetragonal (P4₂/nmc) with (001) faces, 6 layers of cations thick, at its crystal's own lattice, with 1 × (H2O taken up) on each face of the cell. What changes is the compound.", "A free film of ZrO2 with faces that come from the fluorite cube's {100}, 6 layers of cations thick, at its crystal's own lattice, with 1 × (H2O taken up) on each face of the cell. What changes is the phase and its face.", "A free film of tetragonal (P4₂/nmc) ZrO2 with (001) faces, 6 layers of cations thick, at its crystal's own lattice, with n × (H2O taken up) on each face of the cell. What changes is the number n."], "method": "Plane-wave PAW DFT in VASP 6.6.1, with static nuclei and a 600 eV cutoff, on a neutral periodic film of Zr12O26H4 with 14 Å of vacuum and a dipole correction. It was cut from the crystal's r²SCAN+rVV10 structure (indexed on a cell of 3.595, 3.595 and 5.204 Å at 90.0°, 90.0° and 90.0°), with a face of 5.084 × 5.084 Å at 90.0°. Energies are on a 2×2 k-mesh that is shifted off Γ. Levels are on a 2×2 one with Γ, which can miss a band's edge, and so are HSE06's energies, as differences from r²SCAN+rVV10's. One-shot HSE06 is HSE06's energy and levels on r²SCAN+rVV10's orbitals, without self-consistency. There is no vibrational energy, substrate or electrode. The learned potential PET-MAD, with an electrostatic term of ours, relaxed 453 arrangements of a face on 1 cut of the crystal, with the inside held, and then 67 whole films. With its steps, r²SCAN+rVV10 relaxed 5 structures, and this is the lowest. The others ended +0.26, +0.26, +0.27 and +0.30 eV from it. One that only DFT keeps may have little or no barrier against leaving its phase. No larger cell was searched, and no other phase unless the film fell into it. Every atom was free, with no symmetry. The other functionals' values are single points on that structure and on its crystal's. By our own marks, a film keeps its phase if at most a twentieth of its middle layers' bonds break, as few are new, and as vectors they lie within 0.3 Å of the crystal's on average, and keep 40% of the differences between their lengths. A bond that moves by over 1.2 Å counts as broken.", "known_errors": ["r²SCAN+rVV10's adsorption energies of water, with no vibrations, against 10 heats measured on oxides' powders: 39% off on average (our mark is 25%), and 10 are too large in size; the changes between them are 59% off (mark 50%), and 26 of 33 go the right way. This missed our marks.", "r²SCAN+rVV10's adsorption energies of water and ammonia, with no vibrations, against 6 from thermal desorption off single faces of TiO2 and MgO: 24% off on average (our mark is 25%), and 5 are too large in size; the changes between them are 40% off (mark 50%), and 6 of 6 go the right way. This met our marks.", "r²SCAN+rVV10's surface energies with water, against 7 measured on powders: 62% off on average (our mark is 25%), and 0 are too large in size; the changes between them are 92% off (mark 50%), and 13 of 17 go the right way. This missed our marks.", "The crystals' ionisation energies in HSE06, one-shot or self-consistent, against 9 from photoemission on oxides and GaN: 7% off on average (our mark is 10%), and 3 are too large in size; the changes between them are 71% off (mark 50%), and 24 of 27 go the right way. This missed our marks.", "A search with twice the effort, from another seed, found a lower form, by over 0.02 J/m², in 3 of 34 films with an ending or moved ions that keep their phase. The largest gain was 0.09 J/m², or 8% of their mean surface energy.", "The records give the forms so found, but a film with no such start may have missed as much.", "With hydrogen on the faces, the levels depend on which of several nearly tied arrangements is lowest. In 33 of our first 94 watered films with several forms, those within 0.1 eV of each other differed by over 0.5 eV in the vacuum's step, and by up to 1.9 eV, or 30% of an ionisation energy.", "In PBEsol, Quantum ESPRESSO's energies for each area differ from VASP's by 1.1% on average, in 82 of our bare films.", "On average over the 319 of our bare ZrO2 films that had both, one-shot HSE06 differs from self-consistent HSE06 by 0.2% in the energy for each area, +0.05 eV (+0.6%) in the ionisation energy and +0.12 eV (+2.4%) in the gap."], "doubts": ["Some of these results are doubtful; see the notes after them."], "thickness_at_the_crystal's_density_nm": 1.56, "r²SCAN+rVV10_phase": "Of the 48 bonds that its middle has as cut, it has broken 6, and it has made 0 new. As vectors they lie 0.51 Å from the crystal's, and have 126% of the differences between their lengths. The coordination there is 6.7. So it has left its phase, as it was cut. Of the compound's crystals that we calculated, each turned and strained to fit, the nearest to its middle is polar orthorhombic (Pca2₁), with the atoms a root-mean-square 0.04 Å off, and the next is non-polar orthorhombic (Pbcn), at 0.34 Å.", "energies": {"about": "The film's energy over that of its crystal and the gases, for the area of its two faces, so it's their mean. The cell takes up 2 H2O, as free molecules at 0 K.", "excess_energy_J_per_m2": {"r²SCAN+rVV10": 0.421, "r²SCAN": 0.261, "PBEsol": 0.228, "LDA": 0.229, "one-shot HSE06": 0.241, "HSE06": 0.244, "spread_as_percent_of_the_main_value": 46}, "the_compound's_usual_phase": "monoclinic (P2₁/c)", "the_film's_energy_over_that_phase's_crystal_and_the_gases_meV_per_cation": {"r²SCAN+rVV10": 174.0, "r²SCAN": 150.0, "PBEsol": 139.9, "LDA": 116.2, "one-shot HSE06": 161.4, "HSE06": 160.9}, "its_own_crystal's_part_of_that_meV_per_cation": {"r²SCAN+rVV10": 60.9, "r²SCAN": 79.8, "PBEsol": 78.7, "LDA": 54.7, "one-shot HSE06": 96.6, "HSE06": 95.3}, "coverage": "3.87 × (H2O taken up) per nm²", "energy_of_the_change_from_the_bare_film_eV": {"for": "each (H2O taken up)", "r²SCAN+rVV10": -1.981, "r²SCAN": -1.812, "PBEsol": -1.816, "LDA": -2.315, "one-shot HSE06": -1.659, "HSE06": -1.66, "methods_agree_on_the_sign": "yes"}}, "r²SCAN+rVV10_stress": {"about": "The film's stress beyond its crystal's, as the mean of its two faces. It's positive where a face would shrink, and x is along the cell's first axis.", "excess_stress_N_per_m": {"xx": -0.62, "yy": 0.26, "xy": -1.63}}, "levels_eV": {"the_top's_vacuum_over_the_bottom's": {"r²SCAN+rVV10": 0.0, "r²SCAN": 0.0, "PBEsol": 0.0, "LDA": 0.0, "HSE06": 0.0}, "about_the_edges": "Against the vacuum beside each face. The film's own edges are its last filled and first empty levels, wherever in the film they lie.", "the_film's_own_edges": {"r²SCAN+rVV10": {"top": {"ionisation_energy": 7.13, "electron_affinity": 2.69}, "bottom": {"ionisation_energy": 7.13, "electron_affinity": 2.69}, "gap": 4.44}, "one-shot HSE06": {"top": {"ionisation_energy": 7.91, "electron_affinity": 2.22}, "bottom": {"ionisation_energy": 7.91, "electron_affinity": 2.22}, "gap": 5.69}, "HSE06": {"top": {"ionisation_energy": 7.89, "electron_affinity": 2.32}, "bottom": {"ionisation_energy": 7.89, "electron_affinity": 2.32}, "gap": 5.57}}}, "r²SCAN+rVV10_structure": {"about": "Coordinations are Hoppe's effective ones, with their weighted bond lengths. An anion's charge is Bader's, with its hydrogens'. A face's anions are those down to 1.2 Å under its outer layer of cations.", "space_group_within_0.05_A": "Pc", "its_cut_leaves_two_like_faces": true, "the_crystal": {"coordination": 6.7, "bond_A": 2.156, "bader_charge_e": 2.69, "anions": ["8 O on 4 cations at 2.23 Å, -1.34 e"]}, "layers_of_cations_from_the_top": {"coordination": [6.1, 6.6, 6.7, 6.7, 6.6, 6.1], "bond_A": [2.119, 2.141, 2.146, 2.147, 2.141, 2.119], "bader_charge_e": [2.66, 2.68, 2.68, 2.68, 2.68, 2.66]}, "spacings_between_them_A": [2.635, 2.641, 2.639, 2.641, 2.635], "their_changes_from_the_crystal's_percent": [1.3, 1.5, 1.4, 1.5, 1.3], "each_face's_anions_and_any_foreign_ones_inside": {"top": ["1 O on 2 cations at 2.00 Å, -1.24 e", "1 O on 3 cations at 2.15 Å, -1.36 e", "2 OH on 2 cations at 2.17 Å, -0.68 e"], "bottom": ["1 O on 2 cations at 2.00 Å, -1.24 e", "1 O on 3 cations at 2.15 Å, -1.36 e", "2 OH on 2 cations at 2.17 Å, -0.68 e"]}, "cell_A": [[5.084, 0.0, 0.0], [0.0, 5.084, 0.0], [0.0, 0.0, 30.8]], "fractional_positions": {"H": "0.4017 0.0792 0.7726; 0.0489 0.5696 0.7531; 0.5485 0.5694 0.2470; 0.9012 0.0790 0.2274", "O": "0.2994 0.1980 0.7553; 0.8027 0.3181 0.7477; 0.1731 0.7048 0.7428; 0.6578 0.8352 0.6978; 0.2513 0.3009 0.6735; 0.7530 0.2874 0.6648; 0.1579 0.8220 0.6537; 0.6555 0.6916 0.6067; 0.2645 0.2197 0.5893; 0.7641 0.2248 0.5809; 0.1581 0.6919 0.5664; 0.6578 0.8243 0.5200; 0.2638 0.2942 0.5040; 0.7638 0.2941 0.4960; 0.1577 0.8243 0.4800; 0.6579 0.6918 0.4336; 0.2639 0.2247 0.4191; 0.7643 0.2196 0.4108; 0.1553 0.6915 0.3933; 0.6577 0.8219 0.3463; 0.2527 0.2873 0.3352; 0.7510 0.3008 0.3266; 0.1575 0.8351 0.3022; 0.6727 0.7045 0.2572; 0.3023 0.3179 0.2523; 0.7990 0.1978 0.2447", "Zr": "0.5097 0.4819 0.7164; 0.0056 0.0486 0.7119; 0.5045 0.0186 0.6341; 0.0143 0.4929 0.6232; 0.5153 0.4907 0.5480; 0.0147 0.0247 0.5377; 0.5146 0.0247 0.4623; 0.0152 0.4907 0.4520; 0.5141 0.4928 0.3769; 0.0042 0.0185 0.3660; 0.5053 0.0485 0.2881; 0.0093 0.4818 0.2836"}}, "notes_on_the_results": {"doubts": ["This film has left the phase that it was cut from, so its values are those of what it became, and its energy for each area isn't that phase's surface energy. ", "The bare film that its change counts from is only metastable, 0.03 J/m² over one that has left the phase, in r²SCAN+rVV10."]}, "run_times": ["a crystal's r²SCAN+rVV10 relaxation in VASP, with steps from PET-MAD, 10 runs (12 to 24 atoms): 274 to 1,537 s each on 16 vCPUs (AMD EPYC, Intel Xeon).", "a search of the faces with the learned potential PET-MAD, 5 runs (36 to 42 atoms): 118 to 293 s each on 16 vCPUs (AMD EPYC, Intel Xeon).", "a film's r²SCAN+rVV10 relaxation in VASP, with steps from PET-MAD, 7 runs (36 to 42 atoms): 349 to 2,208 s each on 16 vCPUs (AMD EPYC, Intel Xeon).", "relaxations with the learned potential PET-MAD, 3 runs (36 to 42 atoms): 35 to 41 s each on 8 vCPUs (AMD EPYC, Intel Xeon).", "a film's single points in VASP, in r²SCAN+rVV10, r²SCAN, PBEsol and the LDA, with Bader's charges by critic2, 2 runs (36 to 42 atoms): 641 to 683 s each on 16 vCPUs (AMD EPYC).", "a film's one-shot HSE06 single point in VASP, after one in r²SCAN+rVV10, 2 runs (36 to 42 atoms): 607 to 640 s each on 16 vCPUs (Intel Xeon).", "a film's HSE06 single point in VASP, after one in r²SCAN+rVV10, 2 runs (36 to 42 atoms): 2,101 to 3,345 s each on 32 vCPUs (AMD EPYC).", "a crystal's single points in VASP, in r²SCAN+rVV10, r²SCAN, PBEsol and the LDA, with Bader's charges by critic2 (12 atoms): 151 s on 8 vCPUs (AMD EPYC).", "a crystal's one-shot HSE06 single point in VASP, after one in r²SCAN+rVV10, 3 runs (12 atoms): 97 to 197 s each on 8 vCPUs (AMD EPYC).", "a crystal's HSE06 single point in VASP, after one in r²SCAN+rVV10 (12 atoms): 714 s on 16 vCPUs (AMD EPYC).", "a crystal's single points in VASP, in r²SCAN+rVV10, r²SCAN, PBEsol and the LDA, with Bader's charges by critic2, 2 runs (12 atoms): 155 to 179 s each on 16 vCPUs (AMD EPYC).", "a crystal's HSE06 single point in VASP, after one in r²SCAN+rVV10, 2 runs (12 atoms): 952 to 1,148 s each on 32 vCPUs (AMD EPYC).", "a crystal's r²SCAN+rVV10 relaxation in VASP, with steps from PET-MAD, 2 runs (12 atoms): 330 to 446 s each on 8 vCPUs (Intel Xeon).", "a molecule's r²SCAN+rVV10 relaxation in VASP, and its single points in the other functionals (3 atoms): 457 s on 16 vCPUs (AMD EPYC)."]}